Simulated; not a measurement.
{"formula": "Rb3ScCl6", "space_group": "Fm-3m", "property": "phonon spectrum", "method": {"name": "harmonic phonons by finite displacements in r²SCAN+rVV10", "program": "Our DFT code for the forces and phonopy 4.13 for the interpolation, with our own scripts for the force constants and sums", "known_error": "In our tests of r²SCAN, 11 of 136 crystals with a measured structure had an imaginary mode, and in 7 crystals whose lowest mode was at 20i to 73i cm⁻¹, VASP's lay within 9 cm⁻¹ of it."}, "notes": ["The force constants are from frozen waves at 6 distinct wavevectors, on a superlattice that is at least 21 Å across.", "The LO–TO splitting is from Born charges and ε∞ found by perturbation theory in our DFT code with r²SCAN.", "The optical frequencies at Γ are without the shift of the longitudinal modes.", "The zone's boundary is listed only where a wave doubles the cell.", "The dispersion's lines are in the reciprocal axes of the conventional cell, and run from Γ up to the wave that doubles the primitive cell. A point with * is interpolated, which is least sure for the lowest branches, and can make a real mode imaginary. At ζ = 0 the longitudinal modes have their shift for that direction.", "A negative frequency is an imaginary one.", "The remaining notes are on the crystal's structure and ground state.", "A real form can lie above another if it is made at high pressure or temperature. DFT can also misrank two forms, as r²SCAN puts rutile above anatase, and hcp Co above bcc.", "The gap of a halide in r²SCAN+rVV10 is typically 25 to 35% too narrow, by our tests."], "caution": "Some of these results are doubtful; see the notes after them.", "values": {"has_imaginary_modes": true, "most_imaginary_frequency_cm-1": -61, "most_imaginary_at": "Γ", "highest_frequency_cm-1": 363, "optical_frequencies_at_gamma_cm-1": [-61, -61, -61, -19, -19, -19, 10, 10, 10, 58, 58, 58, 94, 94, 94, 128, 128, 128, 187, 187, 187, 248, 248, 310, 319, 319, 319], "highest_longitudinal_frequency_at_gamma_cm-1": 363, "frequencies_at_zone_boundary_cm-1": {"X": [-60, -45, -45, -34, -34, -6, 10, 10, 33, 34, 34, 49, 62, 66, 66, 97, 97, 103, 120, 120, 130, 187, 187, 190, 248, 270, 310, 321, 321, 326], "L": [-54, -53, -53, -18, -18, 11, 11, 13, 34, 45, 45, 54, 70, 70, 70, 102, 102, 107, 124, 124, 130, 170, 170, 173, 255, 255, 314, 315, 315, 363]}, "dispersion_cm-1": {"(ζ, 0, 0)": {"ζ = 0": [-61, -61, -61, -19, -19, 0, 0, 0, 10, 10, 10, 48, 58, 58, 58, 94, 94, 109, 128, 128, 128, 187, 187, 187, 248, 248, 310, 319, 319, 363], "ζ = 1/2": [-60, -54, -54, -28, -28, -9, -9, 6, 29, 29, 40, 60, 62, 62, 70, 95, 95, 104, 124, 124, 129, 173, 187, 187, 248, 258, 311, 320, 320, 350], "ζ = 1": [-60, -45, -45, -34, -34, -6, 10, 10, 33, 34, 34, 49, 62, 66, 66, 97, 97, 103, 120, 120, 130, 187, 187, 190, 248, 270, 310, 321, 321, 326]}, "(ζ, ζ, 0)": {"ζ = 0": [-61, -61, -61, -19, -19, 0, 0, 0, 10, 10, 10, 48, 58, 58, 58, 94, 94, 109, 128, 128, 128, 187, 187, 187, 248, 248, 310, 319, 319, 363], "ζ = 1/2": [-54, -53, -53, -24, -16, -9, -3, 13, 30, 33, 47, 61, 63, 67, 70, 97, 102, 106, 124, 126, 126, 170, 173, 188, 254, 255, 313, 315, 322, 353], "ζ = 1": [-60, -45, -45, -34, -34, -6, 10, 10, 33, 34, 34, 49, 62, 66, 66, 97, 97, 103, 120, 120, 130, 187, 187, 190, 248, 270, 310, 321, 321, 326]}, "(ζ, ζ, ζ)": {"ζ = 0": [-61, -61, -61, -19, -19, 0, 0, 0, 10, 10, 10, 48, 58, 58, 58, 94, 94, 109, 128, 128, 128, 187, 187, 187, 248, 248, 310, 319, 319, 363], "ζ = 1/4*": [-58, -57, -57, -16, -16, -7, 4, 4, 34, 34, 34, 55, 56, 63, 63, 98, 98, 108, 126, 126, 129, 179, 179, 180, 251, 251, 312, 317, 317, 362], "ζ = 1/2": [-54, -53, -53, -18, -18, 11, 11, 13, 34, 45, 45, 54, 70, 70, 70, 102, 102, 107, 124, 124, 130, 170, 170, 173, 255, 255, 314, 315, 315, 363]}}, "density_of_states": {"bin_width_cm-1": 20, "percent_of_modes": [6, 7, 7, 10, 4, 6, 10, 0, 5, 5, 0, 0, 6, 1, 0, 8, 3, 2, 0], "percent_imaginary": 21.2}, "mean_frequency_cm-1": null, "zero_point_energy_meV_per_atom": null, "vibrational_entropy_J_per_K_mol_atoms": null, "isochoric_heat_capacity_J_per_K_mol_atoms": null}, "structure": {"cell": {"a": 10.97}, "sites": [["Rb", "4a", 0, 0, 0], ["Rb", "8c", 0.25, 0.25, 0.25], ["Sc", "4b", 0.5, 0.5, 0.5], ["Cl", "24e", 0.2748, 0, 0]], "relaxed_in": "r²SCAN+rVV10", "starting_structure": "a measured one from the Crystallography Open Database"}, "ground_state": {"method": "r²SCAN+rVV10", "program": "our DFT code", "energy_above_hull_meV_per_atom": 77, "magnetic_order": "none"}, "notes_on_the_results": {"notes": ["There are imaginary modes at 6 of the 6 wavevectors that were calculated. The lowest calculated mode is 61i cm⁻¹ at Γ. It has 100% of its kinetic energy on Cl. Cl moves furthest. So the crystal would distort at 0 K, unless zero-point motion prevents it. Heat can make such a structure stable, which harmonic phonons can't show.", "The sums over the modes don't count as values, since they need every mode to be real. With every imaginary mode, which is 21.2% of all, taken as a real one of the same size, the sums over the zone give a mean frequency of 120 cm⁻¹, a zero-point energy of 22.4 meV per atom, and at 298 K an entropy of 51.0 and a heat capacity of 23.8 J/(K·mol of atoms). The lowest gap in the spectrum runs from 71 to 94 cm⁻¹.", "The remaining notes are on the crystal's structure and ground state.", "Its volume ends 8% larger than in the measured structure from which it began, which is beyond the usual error.", "The crystal lies 77 meV per atom above another structure of this formula, one built by analogy with a form of K₃ScCl₆, in space group P2_1/c."]}, "run_times": {"this_property": ["Our DFT code, r²SCAN+rVV10 single point (10 atoms, 4×4×4 k-mesh): 10 s on 4 vCPUs (AMD EPYC).", "Our DFT code, r²SCAN+rVV10 single point, 24 runs: from 8 s (10 atoms, 4×4×4 k-mesh) to 29 s (40 atoms, 16 k-points) on 16 vCPUs, summing to 7.5 min.", "Our DFT code, r²SCAN DFPT permittivity and Born charges with their ground state (10 atoms, 3×3×3 k-mesh, further k-points of its own for the field's response): 21 s on 4 vCPUs (AMD EPYC).", "phonopy, phonon spectrum and thermal properties from given force constants (10 atoms): 2 s on 4 vCPUs (AMD EPYC).", "phonopy, phonon density of states from given force constants (10 atoms): 3 s on 4 vCPUs (AMD EPYC).", "phonopy, phonon dispersion from given force constants (10 atoms): 2 s on 4 vCPUs (AMD EPYC).", "Together these used 2.0 vCPU-hours."]}}